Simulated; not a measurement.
{"formula": "SrCaSb", "space_group": "I4/mmm", "property": "effective masses", "method": {"name": "r²SCAN+rVV10 without spin–orbit coupling or phonons, as the bare bands' conductivity masses, averaged over each edge's carriers at 300 K", "program": "The DFT code and BoltzTraP2 26.3.1"}, "notes": ["A carrier's mass is the harmonic mean over directions.", "The distance to the next band is the least at one k-point, among the states within 0.1 eV of the edge.", "Coordinates of k are in the reciprocal axes of the conventional cell."], "caution": "Some of these results are doubtful; see the notes after them.", "structure": {"cell": {"a": 4.866, "c": 17.274}, "sites": [["Sr", "4e", 0, 0, 0.1744], ["Ca", "4c", 0, 0.5, 0], ["Sb", "4e", 0, 0, 0.3692]], "relaxed_in": "r²SCAN+rVV10", "starting_structure": "a calculated one from the Alexandria database"}, "values": {"electron_mass_mₑ": 0.59, "electron_masses_by_direction_mₑ": {"in the ab plane": 0.5, "along c": 0.9}, "electron_density_of_states_mass_mₑ": 1.2, "effective_density_of_conduction_states_at_300_K_per_cm3": 3.3e+19, "conduction_bottom_at": "zone-boundary point k = (0, 0, 1)", "distance_to_the_next_conduction_band_eV": 0.0, "hole_mass_mₑ": 2.1, "hole_masses_by_direction_mₑ": {"in the ab plane": 1.9, "along c": 3.0}, "hole_density_of_states_mass_mₑ": 5.8, "effective_density_of_valence_states_at_300_K_per_cm3": 3.5e+20, "valence_top_at": "near k = (0.37, 0.38, 1)", "distance_to_the_next_valence_band_eV": 1.69}, "ground_state": {"method": "r²SCAN+rVV10", "program": "dft", "energy_above_hull_meV_per_atom": 0, "magnetic_order": "none"}, "notes_on_the_results": {"notes": ["The gap of these bands, 0.31 eV, is well under HSE06's with spin–orbit coupling, 0.59, so their edges may be other states than the real ones, or have other shapes.", "The remaining notes are on the crystal's structure and ground state.", "In r²SCAN+rVV10, a gap as narrow as this crystal's is often half the real one, or less."], "on_the_method": {"known_error": "These bands' gap is far from HSE06's, which our tests don't cover, and a light band's mass can then be off by a factor of two or more."}}, "run_times": {"this_property": ["r²SCAN+rVV10 single point with band energies (6 atoms, 147 k-points, bands at 30 k-points): 11 s on 4 vCPUs (AMD EPYC).", "r²SCAN+rVV10 single point with band energies, 5 runs (6 atoms, 147 k-points): from 8 s (bands at 127 k-points) to 20 s (bands at 320 k-points) on 16 vCPUs (AMD EPYC), summing to 64 s.", "BoltzTraP2, band interpolation and Boltzmann transport (6 atoms, 4 bands, 572 irreducible k-points): 13 s on 4 vCPUs (AMD EPYC).", "Together these used 19 vCPU-minutes."]}}